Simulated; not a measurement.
{"step": "IrF2* + H* → IrF* + HF*", "face": "Ir(100)", "about": "Part of a network of reactions for the thermal atomic layer deposition of Ir on itself. The slab was cut from the crystal at rev-vdW-DF2's lattice (a = 3.859 Å), and is 7.7 Å thick, with its lowest 60% of atoms held. In rev-vdW-DF2 its surface energy is 22% above that of the lowest face that was tried, (111). In rev-vdW-DF2's tests of this slab with Cl, CO and an adatom, a finer k-mesh than the energies' moved an energy of adsorption by up to 0.009 eV (0.5%), a wider cell (where the site was the same) by 0.02 eV (0.9%), and more held layers by 0.06 eV (3.3%), where the percentages are of those energies' mean size. This face is as it was cut. A real clean Ir(100) takes on a denser, nearly hexagonal top layer, which many adsorbates undo, and which wasn't calculated.", "method": "Plane-wave PAW DFT in our DFT code. rev-vdW-DF2 made the structures and vibrations, from starts that learned potentials proposed, and r²SCAN+rVV10, optB88-vdW and RPBE are single points on those structures. optB88-vdW is close kin to rev-vdW-DF2, so their agreement shows little, and RPBE has no dispersion, so it binds large fragments too weakly. A star marks what is adsorbed. Each fragment is alone in its cell on a clean face, where a film that grows is crowded and rough. Energies are electronic, with no zero-point energy unless they say so. The slab is Ir80, with its lowest 48 atoms held, in a cell of 1.19 nm² by 25 Å, with a dipole correction. Its k-mesh is 2×2 shifted for structures and 3×3 shifted for energies, which are extrapolated from a Gaussian smearing of 0.2 eV. Each energy had a search for lower electronic states. rev-vdW-DF2's also tested for a magnet, and the other methods have spin only where it found one. Wavenumbers are with the slab held still, so by the reduced mass the stretch of a bond to one of its atoms is too low, by up to about half where that atom is much the lighter. Reactants and products are each at their lowest found, and apart, from runs that aren't among those timed here. Atoms count as bonded within 1.22 times the sum of their covalent radii plus 0.1 Å, and hollows of different stacking aren't told apart.", "search": "The learned potential PET-MAD began 18 scans and 40 guesses with the bonds half made, and refined the lowest, which it also tried at 24 other places. Another learned potential climbed from 32 copies of the lowest tops. DFT tried 3 of the lowest paths, and a lower one may exist. Moves between sites and conformers are taken to be faster than the step. One calculator jumped between all these structures, which is the likely cause of any warning on its trajectory's energy.", "known_errors": ["Against 15 barriers of small molecules on Ru, Rh, Ir and NiAl, derived from measurements (three are those of functionals that match molecular beams, one of them RPBE), the mean absolute error was 0.41 eV (46% of the mean size) in rev-vdW-DF2, 0.50 (55%) in r²SCAN+rVV10, 0.35 (39%) in optB88-vdW and 0.16 (18%) in RPBE. On average rev-vdW-DF2 put the 7 from the gas 0.56 eV (77%) too low, the 5 splittings on the surface 0.29 eV (31%) too low and the 3 recombinations 0.28 eV (22%) too high. In rev-vdW-DF2, 29 differences between them of over 0.2 eV (0.87 on average) were 58% off, and 86% had the right sign. So rev-vdW-DF2 missed our pass mark (0.2 eV and 25%, with differences under 50% off and 85% right in sign). RPBE met it. Trends between faces are barely tested. No measured case had a halogen, a precursor or a large ligand, or was on Mo or a silicide.", "In all 26 whole reactions that were checked against tabulated enthalpies (of metal halides, carbonyls and RuO₄), all four methods put the way from the gaseous precursor to the film too far uphill, by a mean 1.6 to 1.9 eV a molecule (47% to 57% of the mean size). Their spread doesn't show this error, and how it's shared among the steps is unknown.", "A random 162 steps were searched again on PET-MAD alone, about three times as hard and from another seed. In rev-vdW-DF2 its top was over 0.1 eV lower (about 14% of a typical barrier) in 24, and that much higher in 11. Only 10 of the lower ones were converged saddles that lead to the products, and those were at most 0.5 eV lower.", "As a test of the program alone, VASP made r²SCAN+rVV10 single points on the same structures for 1099 steps of smaller fragments without spin. Its barriers differed from our DFT code's by a mean 0.004 eV (0.6% of their mean size), and by at most 0.03."], "outcome": "The top is a saddle that was converged on DFT's forces, with a negative curvature along its mode. DFT relaxations from its two sides gave the structures before and after it. Those could stop at 0.05 eV/Å, so either may be a shelf and no true minimum.", "top_above_the_reactants_eV": {"rev-vdW-DF2": 0.51, "r²SCAN+rVV10": 0.58, "optB88-vdW": 0.53, "RPBE": 0.53, "range": "0.07 eV, 13% of their mean size (0.07 eV without RPBE)"}, "reaction_energy_eV": {"rev-vdW-DF2": -0.21, "r²SCAN+rVV10": -0.12, "optB88-vdW": -0.2, "RPBE": -0.4, "range": "0.28 eV, 120% of their mean size (0.09 eV without RPBE)", "signs": "agree"}, "rates": {"about": "By transition-state theory, at kT/h over the highest in free energy of the top and the two sides, with no tunnelling, diffusion or count of equivalent paths. Where two fragments meet, a constant is per site, and is to be multiplied by both coverages. The adsorbate's atoms vibrate harmonically on a rigid slab, with imaginary modes and those under 50 cm⁻¹ raised to that, which understates the entropy of what is loosely bound.", "°C": [200, 300, 400], "forward": {"rev-vdW-DF2_zero_point_change_to_the_top_eV": -0.04, "rev-vdW-DF2_prefactor_over_the_top_at_300_°C_per_s": "3.5e+12", "log10_rate_constant_per_s": {"rev-vdW-DF2": [7.5, 8.5, 9.1], "r²SCAN+rVV10": [6.8, 7.8, 8.5], "optB88-vdW": [7.3, 8.3, 8.9], "RPBE": [7.3, 8.3, 9.0], "range": [0.7, 0.7, 0.6], "range_without_RPBE": [0.7, 0.7, 0.6]}}, "backward": {"rev-vdW-DF2_zero_point_change_to_the_top_eV": -0.09, "rev-vdW-DF2_prefactor_over_the_top_at_300_°C_per_s": "3.8e+10", "log10_rate_constant_per_s": {"rev-vdW-DF2": [3.9, 5.0, 5.8], "r²SCAN+rVV10": [4.0, 5.1, 5.9], "optB88-vdW": [3.8, 4.9, 5.7], "RPBE": [1.7, 3.2, 4.2], "range": [2.3, 1.9, 1.7], "range_without_RPBE": [0.2, 0.2, 0.2]}}}, "in_rev-vdW-DF2": {"apart": {"IrF2*": "Ir to 4 Ir", "H*": "H to 2 Ir", "IrF*": "Ir to 4 Ir", "HF*": "no bond to the slab"}, "along_the_path": {"before": {"eV_against_the_top_on_the_structures_mesh": -0.48, "parting_Ir1–F3_Å": 1.93, "forming_F3–H4_Å": 2.89, "bonded": "Ir to 4 Ir; H to 2 Ir"}, "top": {"eV_against_the_top_on_the_structures_mesh": 0.0, "parting_Ir1–F3_Å": 2.1, "forming_F3–H4_Å": 1.44, "bonded": "Ir to 4 Ir; H to 1 Ir"}, "after": {"eV_against_the_top_on_the_structures_mesh": -0.73, "parting_Ir1–F3_Å": 3.67, "forming_F3–H4_Å": 0.95, "bonded": "Ir to 4 Ir"}}, "at_the_top": {"bonds_to_the_slab_Å": {"Ir1–Ir(s)": [2.53, 2.53, 2.54, 2.66], "H4–Ir(s)": [1.7]}, "own_bonds_Å": {"Ir1–F2": 1.89, "Ir1–F3": 2.1}, "bader_charge_e": -0.17, "bader_charges_e": {"Ir1": 0.68, "F2": -0.52, "F3": -0.58, "H4": 0.24}, "work_function_eV": {"clean": 5.81, "with_it": 6.55}, "d_band_centre_of_the_bonded_atoms_when_clean_eV": -2.02, "largest_move_of_a_slab_atom_Å": 0.11, "wavenumbers_cm-1": "526i 31 70 89 112 139 176 289 499 531 593 1258", "structure_Å": "Ir1 0.00 0.00 1.73; F2 -0.60 -0.69 3.39; F3 1.08 1.25 3.02; H4 1.57 1.71 1.75; Ir(s) 1.40 -1.30 0.08; Ir(s) 1.45 1.48 0.07; Ir(s) -1.35 -1.33 0.07; Ir(s) -1.31 1.42 0.07"}}, "run_times": ["a search for a fragment's poses with the learned potential PET-MAD (83 atoms): 700 s on 16 vCPUs (Intel Xeon).", "a search for a step's saddles with the learned potential PET-MAD (84 atoms): 1,719 s on 16 vCPUs (Intel Xeon).", "rev-vdW-DF2 search for a saddle and its ends in our DFT code, with the learned potential PET-MAD choosing the steps, 2 runs (84 atoms): 702 to 2,679 s each on 16 vCPUs (AMD EPYC, Intel Xeon).", "rev-vdW-DF2 relaxation of a slab in our DFT code (80 atoms): 58 s on 16 vCPUs (Intel Xeon).", "rev-vdW-DF2 single point on a slab in our DFT code, with a search for lower electronic states, 3 runs (80 to 84 atoms): 29 to 641 s each on 16 vCPUs (AMD EPYC).", "r²SCAN+rVV10 single point on a slab in our DFT code, with a search for lower electronic states, 2 runs (80 to 84 atoms): 193 to 781 s each on 16 vCPUs (AMD EPYC, Intel Xeon).", "optB88-vdW single point on a slab in our DFT code, with a search for lower electronic states, 2 runs (80 to 84 atoms): 49 to 112 s each on 16 vCPUs (AMD EPYC).", "RPBE single point on a slab in our DFT code, with a search for lower electronic states, 2 runs (80 to 84 atoms): 56 to 111 s each on 16 vCPUs (AMD EPYC, Intel Xeon).", "searches for saddles and their ends with a learned potential, and not DFT (84 atoms): 9 s on one shared H100.", "rev-vdW-DF2 force constants of an adsorbate by finite differences in our DFT code (84 atoms): 455 s on 16 vCPUs (AMD EPYC)."]}